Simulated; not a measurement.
{"material": "amorphous B₀.₆Lu₀.₄O₁.₅ on GaN", "family": "amorphous insulators on GaN and silicon carbide", "design": {"channel": "GaN", "host": "B", "guest": "Lu", "share": 0.4, "nitrogen": 0}, "what": "one cell of amorphous B₀.₆Lu₀.₄O₁.₅", "formula": "Lu19B29O72", "method": "Quenched from the melt with the learned potential PET-MAD, which also gave the vibrations, and relaxed with its cell in r²SCAN (our DFT code). The gap with vibrations is from one snapshot, so its difference from the gap at rest is noisy. A gap is at Γ. It passes over one filled level for every 20 anions, and up to as many empty ones that are spread over fewer than ten atoms. The optical permittivity is from r²SCAN in VASP.", "check_against_measurements": {"summary": "Barriers for holes were compared with 18 photoemission values from three groups, mostly of simple oxides on GaN. A change of insulator within one group's values was 0.63 eV off, against 1.03 eV for predicting no change, but among the metal oxides alone it was hardly better than predicting no change. Barriers for electrons failed the same check (1.6 eV off, no better than no change), and oxynitrides, the interface's own dipole and the other properties are unchecked.", "properties": {"barrier for holes": {"bar": "missed, with an error in a change of 0.63 eV, where 0.5 was allowed and predicting no change gives 1.03", "least_change_taken_as_resolved": "0.65 eV"}}, "failed": {"barrier for electrons": "an error in a change of 1.63 eV, against a bar of 0.50 and 1.60 for predicting no change"}}, "known_limit": "Against 12 measured cases on GaN and SiC, ten of this method's conduction edges were within about 0.8 eV, as often high as low. MgO's was about 3 eV too low, and that of an oxide of Al and Ti 1.5 eV too high. So a change in the barrier for electrons between insulators was no better than predicting none.", "caveats": ["By our own rule, a cell is partly crystallised if its cations' strongest Bragg peak is over half a perfect crystal's. Glassy ones have 0.15 to 0.4 of it, and some lie between.", "The hybrid's gaps of these glasses can miss those of real films by about 2 eV either way. Silica's is 9.9 eV against a measured 8.9 (Afanas'ev and Stesmans, 2000), and MgO's barriers on GaN are 2.3 eV for holes and 0.1 for electrons, against a measured 1.2 and 2.8 (Supardan and colleagues, 2019)."], "quench_ps": 15.0, "partly_crystallised": false, "density_g_cm3": 5.175, "optical_permittivity_zz": 2.691, "gap_ev": {"r2scan": 4.984, "hse06": 6.219, "dielectric_dependent_pbe0": 8.156, "dielectric_dependent_pbe0_with_vibrations": 7.88}, "cations": {"B": {"anions_around": 3.034, "median_bond_angstrom": 1.373}, "Lu": {"anions_around": 6.632, "median_bond_angstrom": 2.252}}, "largest_force_left_ev_angstrom": 0.067, "structure_from_learned_potential": {"lattice_angstrom": [[11.511, 0.0, 0.0], [0.0, 11.511, 0.0], [0.0, 0.0, 11.511]], "sites_fractional": [["O", 0.6193, 0.622, 0.7163], ["O", 0.7857, 0.3127, 0.3727], ["O", 0.1169, 0.8486, 0.6621], ["O", 0.4325, 0.9076, 0.269], ["O", 0.7799, 0.8567, 0.4297], ["O", 0.9672, 0.6495, 0.0924], ["O", 0.9999, 0.9152, 0.2565], ["Lu", 0.5494, 0.6177, 0.0862], ["Lu", 0.1018, 0.5907, 0.8879], ["O", 0.1004, 0.3808, 0.8605], ["O", 0.6178, 0.3961, 0.4533], ["O", 0.8314, 0.3587, 0.7283], ["O", 0.0935, 0.4309, 0.2038], ["O", 0.1157, 0.2975, 0.0437], ["B", 0.1226, 0.6115, 0.4386], ["O", 0.2192, 0.5608, 0.3968], ["B", 0.4164, 0.7822, 0.226], ["B", 0.7346, 0.4069, 0.4227], ["Lu", 0.9577, 0.4003, 0.3431], ["Lu", 0.2223, 0.574, 0.2084], ["O", 0.9056, 0.5323, 0.8406], ["Lu", 0.3498, 0.0163, 0.4077], ["Lu", 0.4223, 0.6847, 0.8023], ["B", 0.4898, 0.8453, 0.5488], ["Lu", 0.9212, 0.8624, 0.735], ["Lu", 0.8585, 0.6729, 0.4498], ["B", 0.6353, 0.2402, 0.9151], ["O", 0.2395, 0.6922, 0.8389], ["O", 0.3716, 0.7024, 0.3035], ["B", 0.2935, 0.4812, 0.698], ["B", 0.7379, 0.5237, 0.1622], ["B", 0.084, 0.2842, 0.9318], ["O", 0.3383, 0.3786, 0.7285], ["O", 0.177, 0.0107, 0.4573], ["Lu", 0.8441, 0.1621, 0.0917], ["Lu", 0.8303, 0.7037, 0.9611], ["B", 0.0532, 0.2878, 0.5673], ["O", 0.0988, 0.2177, 0.3183], ["O", 0.277, 0.0354, 0.7539], ["O", 0.4655, 0.1623, 0.1613], ["Lu", 0.1281, 0.0487, 0.6307], ["O", 0.8344, 0.8516, 0.0638], ["B", 0.6678, 0.6974, 0.8001], ["O", 0.0407, 0.9979, 0.816], ["O", 0.6709, 0.1989, 0.1678], ["B", 0.5684, 0.2053, 0.1129], ["O", 0.2248, 0.5336, 0.0142], ["O", 0.35, 0.5769, 0.6595], ["O", 0.3814, 0.8638, 0.5124], ["Lu", 0.1966, 0.8676, 0.8389], ["B", 0.4955, 0.1585, 0.5188], ["O", 0.0281, 0.177, 0.5381], ["B", 0.253, 0.807, 0.0945], ["B", 0.5508, 0.8937, 0.2415], ["O", 0.8002, 0.5013, 0.4452], ["O", 0.7906, 0.1133, 0.5233], ["O", 0.7719, 0.7536, 0.7843], ["O", 0.5881, 0.8968, 0.504], ["Lu", 0.6989, 0.1437, 0.3533], ["O", 0.0236, 0.3835, 0.5126], ["O", 0.5461, 0.5853, 0.5155], ["B", 0.0186, 0.073, 0.9066], ["B", 0.3714, 0.3677, 0.3747], ["O", 0.5014, 0.75, 0.6204], ["O", 0.1683, 0.492, 0.7126], ["O", 0.6376, 0.5072, 0.2158], ["O", 0.0385, 0.1897, 0.8798], ["B", 0.901, 0.6263, 0.1872], ["B", 0.1319, 0.3808, 0.7441], ["O", 0.7318, 0.5742, 0.0523], ["O", 0.5546, 0.2475, 0.0033], ["O", 0.4813, 0.0532, 0.7871], ["O", 0.9779, 0.0426, 0.0119], ["O", 0.9641, 0.7303, 0.5983], ["Lu", 0.8123, 0.8914, 0.242], ["O", 0.118, 0.288, 0.6747], ["O", 0.3859, 0.521, 0.1361], ["B", 0.8507, 0.0379, 0.5914], ["O", 0.572, 0.205, 0.5971], ["Lu", 0.3537, 0.6587, 0.4854], ["O", 0.8132, 0.0257, 0.7064], ["O", 0.9483, 0.9752, 0.5619], ["Lu", 0.0257, 0.8555, 0.0872], ["O", 0.4386, 0.3178, 0.2912], ["O", 0.1721, 0.744, 0.1545], ["O", 0.8529, 0.5137, 0.2068], ["Lu", 0.7303, 0.1975, 0.7047], ["O", 0.8612, 0.7073, 0.2639], ["B", 0.0507, 0.3449, 0.1343], ["O", 0.5206, 0.1192, 0.4104], ["O", 0.6106, 0.7049, 0.9032], ["B", 0.6876, 0.8309, 0.4942], ["O", 0.5536, 0.7763, 0.2035], ["B", 0.5976, 0.6646, 0.6022], ["O", 0.6378, 0.9667, 0.2543], ["O", 0.3697, 0.7822, 0.108], ["O", 0.297, 0.1655, 0.2777], ["O", 0.942, 0.3026, 0.1538], ["O", 0.2094, 0.8917, 0.023], ["O", 0.0177, 0.5913, 0.3944], ["O", 0.7457, 0.1979, 0.9245], ["B", 0.3431, 0.5331, 0.0239], ["B", 0.5358, 0.4762, 0.4706], ["B", 0.3874, 0.9863, 0.781], ["B", 0.4026, 0.2154, 0.2421], ["O", 0.4191, 0.4537, 0.4434], ["B", 0.8662, 0.4458, 0.7844], ["O", 0.4255, 0.5616, 0.9436], ["O", 0.3838, 0.8686, 0.805], ["Lu", 0.4319, 0.219, 0.727], ["O", 0.1534, 0.6993, 0.5211], ["O", 0.258, 0.3352, 0.3871], ["O", 0.3807, 0.1468, 0.5532], ["Lu", 0.0115, 0.057, 0.377], ["B", 0.0782, 0.7605, 0.593], ["O", 0.5947, 0.2727, 0.8081], ["O", 0.8488, 0.0817, 0.2635], ["B", 0.2105, 0.2403, 0.3287], ["O", 0.6954, 0.7236, 0.5495], ["O", 0.0072, 0.764, 0.8865]]}, "structure_after_r2scan": {"lattice_angstrom": [[11.716, -0.522, -0.276], [-0.522, 11.586, -0.271], [-0.276, -0.271, 11.36]], "sites_fractional": [["O", 0.6018, 0.628, 0.7102], ["O", 0.7571, 0.3137, 0.4073], ["O", 0.14, 0.8698, 0.6666], ["O", 0.4408, 0.9027, 0.2688], ["O", 0.7865, 0.8634, 0.4401], ["O", 0.9476, 0.649, 0.1092], ["O", 0.0032, 0.9012, 0.2542], ["Lu", 0.5424, 0.6126, 0.0781], ["Lu", 0.1013, 0.599, 0.8723], ["O", 0.0768, 0.3768, 0.8615], ["O", 0.595, 0.414, 0.459], ["O", 0.8257, 0.324, 0.7449], ["O", 0.063, 0.446, 0.2004], ["O", 0.9908, 0.3081, 0.033], ["B", 0.1115, 0.6207, 0.4464], ["O", 0.1975, 0.5676, 0.3988], ["B", 0.411, 0.7777, 0.2209], ["B", 0.7112, 0.4113, 0.4463], ["Lu", 0.9233, 0.4172, 0.3684], ["Lu", 0.2159, 0.5674, 0.2055], ["O", 0.8993, 0.5214, 0.835], ["Lu", 0.3554, 0.0159, 0.3989], ["Lu", 0.4191, 0.696, 0.7996], ["B", 0.4991, 0.8574, 0.5498], ["Lu", 0.9278, 0.8655, 0.758], ["Lu", 0.8509, 0.6836, 0.467], ["B", 0.6411, 0.2436, 0.934], ["O", 0.2392, 0.7122, 0.8315], ["O", 0.358, 0.7038, 0.2989], ["B", 0.2966, 0.4728, 0.6893], ["B", 0.7164, 0.518, 0.1628], ["B", 0.0521, 0.2884, 0.9364], ["O", 0.3461, 0.3751, 0.7022], ["O", 0.1857, 0.0047, 0.4484], ["Lu", 0.8507, 0.1537, 0.0988], ["Lu", 0.8251, 0.6789, 0.9609], ["B", 0.0589, 0.2801, 0.5573], ["O", 0.1266, 0.1892, 0.2386], ["O", 0.3207, 0.0573, 0.7564], ["O", 0.491, 0.1392, 0.1596], ["Lu", 0.1425, 0.0569, 0.6186], ["O", 0.8342, 0.8355, 0.0625], ["B", 0.6617, 0.6977, 0.8013], ["O", 0.0685, 0.9909, 0.8442], ["O", 0.6921, 0.1813, 0.1841], ["B", 0.5936, 0.1973, 0.1274], ["O", 0.2112, 0.5352, 0.0034], ["O", 0.3428, 0.5762, 0.6524], ["O", 0.3933, 0.8759, 0.5107], ["Lu", 0.2264, 0.8922, 0.8447], ["B", 0.5071, 0.1719, 0.5104], ["O", 0.0637, 0.1775, 0.4988], ["B", 0.2479, 0.8007, 0.0922], ["B", 0.5541, 0.8853, 0.2447], ["O", 0.7862, 0.5084, 0.4669], ["O", 0.7972, 0.106, 0.5549], ["O", 0.7707, 0.7472, 0.791], ["O", 0.6003, 0.9048, 0.5071], ["Lu", 0.7176, 0.1256, 0.3722], ["O", 0.0188, 0.375, 0.5197], ["O", 0.5289, 0.6042, 0.502], ["B", 0.0429, 0.0711, 0.9292], ["B", 0.3856, 0.3792, 0.3115], ["O", 0.5023, 0.764, 0.6215], ["O", 0.1782, 0.4737, 0.7252], ["O", 0.6199, 0.5168, 0.2186], ["O", 0.0859, 0.184, 0.9053], ["B", 0.8827, 0.6236, 0.2002], ["B", 0.123, 0.3687, 0.7516], ["O", 0.7126, 0.5541, 0.0469], ["O", 0.5824, 0.2657, 0.0334], ["O", 0.5242, 0.0541, 0.745], ["O", 0.9817, 0.0435, 0.0227], ["O", 0.9745, 0.7463, 0.6114], ["Lu", 0.8178, 0.8813, 0.2426], ["O", 0.1061, 0.2731, 0.6778], ["O", 0.3748, 0.5196, 0.1243], ["B", 0.8597, 0.038, 0.623], ["O", 0.5817, 0.2224, 0.5967], ["Lu", 0.3464, 0.6694, 0.482], ["O", 0.8137, 0.0079, 0.7307], ["O", 0.9625, 0.9936, 0.604], ["Lu", 0.0262, 0.8434, 0.0825], ["O", 0.464, 0.3125, 0.2668], ["O", 0.1656, 0.7323, 0.1434], ["O", 0.8291, 0.5088, 0.212], ["Lu", 0.7033, 0.1568, 0.7269], ["O", 0.8454, 0.702, 0.2799], ["B", 0.998, 0.3552, 0.1522], ["O", 0.5333, 0.1208, 0.4062], ["O", 0.6072, 0.7035, 0.9052], ["B", 0.6933, 0.8399, 0.5006], ["O", 0.5427, 0.7675, 0.2023], ["B", 0.588, 0.6771, 0.5992], ["O", 0.6492, 0.9542, 0.2611], ["O", 0.361, 0.7765, 0.1018], ["O", 0.321, 0.1535, 0.2594], ["O", 0.9183, 0.2957, 0.2152], ["O", 0.2119, 0.8922, 0.0323], ["O", 0.0005, 0.5981, 0.415], ["O", 0.7372, 0.1829, 0.9359], ["B", 0.328, 0.5364, 0.0131], ["B", 0.5227, 0.4958, 0.4482], ["B", 0.4235, 0.9974, 0.7689], ["B", 0.429, 0.2007, 0.2294], ["O", 0.4159, 0.4731, 0.3874], ["B", 0.8596, 0.4222, 0.7898], ["O", 0.4051, 0.5668, 0.9307], ["O", 0.4072, 0.8872, 0.8091], ["Lu", 0.4394, 0.2274, 0.7195], ["O", 0.1545, 0.7116, 0.5295], ["O", 0.2705, 0.3482, 0.2853], ["O", 0.391, 0.1587, 0.5358], ["Lu", 0.0418, 0.0643, 0.34], ["B", 0.089, 0.777, 0.6018], ["O", 0.5949, 0.2744, 0.8293], ["O", 0.8626, 0.0708, 0.2727], ["B", 0.2328, 0.2315, 0.2603], ["O", 0.6912, 0.7351, 0.5564], ["O", 0.0004, 0.7504, 0.8947]]}, "run_times": ["r²SCAN and HSE06 on the channel's crystal in our DFT code (4 atoms): 11 s on 16 vCPUs (Intel Xeon).", "melt, quench and vibrations of the glass with PET-MAD, 6 runs (120 atoms): 993 to 2,973 s each on 4 vCPUs (AMD EPYC, Intel Xeon).", "r²SCAN relaxation of the glass in our DFT code, 6 runs (120 atoms): 394 to 1,759 s each on 16 vCPUs (Intel Xeon).", "levels of the glass in our DFT code, once with HSE06 and twice with dielectric-dependent PBE0, 6 runs (120 atoms): 572 to 1,559 s each on 16 vCPUs (Intel Xeon).", "melt and quench of the insulator on the channel with PET-MAD, 10 runs (302 atoms): 562 to 1,862 s each on 16 vCPUs (AMD EPYC, Intel Xeon).", "r²SCAN relaxation of the stack in our DFT code, 10 runs (392 atoms): 694 to 1,158 s each on 16 vCPUs (Intel Xeon)."]}